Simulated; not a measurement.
{"formula": "BaCoGa2", "space_group": "Cmcm", "property": "magnetic moments under pressure", "method": {"name": "r²SCAN, from cells of slightly less and more volume with the shape and atoms relaxed, at 0 K", "program": "dft", "known_error": "In our tests of r²SCAN on three strongly magnetic metals, the net moment's fall with pressure was within 12% of the measured one in two of them, but three times too small in YFe₂, and in 29 crystals whose d ln m/d ln V was 1 or more, another meta-GGA found no magnetic order in half, and typically differed by a factor of two in the rest."}, "notes": ["The remaining notes are on the crystal's structure and ground state.", "r²SCAN puts the magnetic metals Cr, Fe and Co too low in energy beside many of their compounds, so one that has been made can seem unstable, most of all where that element is among its competing phases."], "caution": "The crystal's structure or ground state is in some doubt; see the notes after the results.", "structure": {"cell": {"a": 4.071, "b": 12.274, "c": 7.264}, "sites": [["Ba", "4c", 0, 0.0441, 0.25], ["Co", "4c", 0, 0.7659, 0.25], ["Ga", "8f", 0, 0.3144, 0.0649]], "relaxed_in": "r²SCAN", "starting_structure": "a calculated one from the Alexandria database"}, "values": {"log_moment_slope_with_log_volume": 0.86, "hydrostatic_bulk_modulus_GPa": 46.1}, "ground_state": {"method": "r²SCAN", "program": "dft", "energy_above_hull_meV_per_atom": 159, "magnetic_order": "antiferromagnetic"}, "notes_on_the_results": {"notes": ["With 2% less and more volume (steps of 0.02 in ln V), and the shape and atoms relaxed, in the same magnetic order, the pressure changes by +0.96 and −0.89 GPa, which is a bulk modulus of 46.1 GPa. Each 1% of volume changes a by 0.25%, b by 0.49% and c by 0.26%.", "The integral of the spin density's size, which is 0.50 μB per atom, changes by −1.82% when squeezed and by +1.61% when stretched, so d ln m/d ln V is 0.86.", "The remaining notes are on the crystal's structure and ground state.", "Only some starts reach its moments, and DFT often gives such a metal moments that the real one lacks, so this one's may not be real."]}, "run_times": {"this_property": ["r²SCAN relaxation in a fixed cell, 6 runs (8 atoms, 480 k-points, spin-polarised): from 23 s (2 steps) to 88 s (3 steps) on 16 vCPUs, summing to 5.0 min."]}}